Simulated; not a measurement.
{"material": "amorphous SiO₂/largely crystalline HfO₂ with an oxide layer of Cs, at 3.6×10¹⁴ cations/cm²", "family": "thinner and thicker dipole layers between amorphous silica and largely crystalline hafnia", "design": {"dopant": "Cs", "codopant": null, "share": 50, "cations": 4}, "added_cations_1e14_per_cm2": {"Cs": 3.63}, "method": "Learned potentials made this structure. NEP89 quenched the two films, and PET-MAD relaxed them, and then, with every mass set to 25 u, melted the middle of the stack at 5000 K, held it at 3200 K for 4.5 ps, cooled it to 1400 K in 9 ps and then to 100 K, and relaxed it. r²SCAN at 500 eV (PAW, Γ point, dipole correction) then relaxed it for up to 12 steps, towards 0.12 eV/Å. Atoms tagged 0 stayed where the potentials put them, and those tagged 2 moved as one body. The undoped stacks' and crystalline oxides' values were calculated beforehand in the DFT code, with the same PAW files. A threshold shift is the vacuum step of a blank, which is the same stack with a layer of HfO₂, less this stack's. The blank's layer has as many cations as this one. What HSE06 adds to the blank is taken from a blank with eight. No cell was tested for whether bonds still join the silica to the hafnia.", "check_against_measurements": "At this dose the method failed its check. With La, Al and Y, mean shifts from the blank were 0.165 V off, where predicting no shift gives 0.166, though the three came out in the measured order. From the stack with no layer, which wasn't the check's zero, they were 0.05 V off. The measured values were interpolated or scaled from other doses, and the other elements and quantities are unchecked at this one. No measured shift was compared for Cs.", "limits": "There is no silicon channel, gate metal or fixed charge, and the layer was put at the interface by hand. The potentials have no explicit long-range electrostatics. PET-MAD's energies favour large dipoles more than r²SCAN's do, so it probably exaggerates differences between layers. The slab's free faces can set its gap. The melt's height is fixed by an assumed volume for each oxide, which the added thickness mostly repeats.", "note": "This is one small glass. Its step scatters from glass to glass by 0.6 to 1.2 V, depending on the layer, so only the mean of many is a prediction. A state's shares are as the DFT code divides it among the atoms, and another division would give other shares.", "zero_of_the_shifts": "The blank only adds HfO₂ to HfO₂, which should shift nothing, yet its vacuum step lies 0.21 ± 0.05 V from that of the stack with no layer, for an unknown cause. So the zero of these shifts is unsure by about that much, and those from the blank were mostly more negative than the measured ones.", "threshold_shift_of_all_cells_V": {"mean": -1.535, "standard_error": 0.116, "cells": 126, "mean_from_the_stack_with_no_layer": -1.317}, "r2SCAN": {"vacuum_step_hafnia_less_silica_eV": 0.098, "slab_gap_eV": 3.905, "highest_filled_state_shares": {"O": 0.95, "Si": 0.0, "Hf": 0.05, "Cs": 0.0}, "lowest_empty_state_shares": {"O": 0.55, "Si": 0.08, "Hf": 0.17, "Cs": 0.2}, "threshold_shift_V": -1.561, "largest_force_left_eV_per_angstrom": 0.11, "dopants": {"Cs": {"effective_coordination_number": 6.0, "oxygen_bond_angstrom": 3.098, "share_of_its_oxygens_on_Si": 0.6, "share_of_its_oxygens_on_Hf": 0.48}}, "Si_O_Si_bridges": 47, "oxygens_on_one_Si": 3, "O_O_bonds": 0}, "structure_from_the_learned_potentials": {"cell_angstrom": [10.5, 10.5, 28.0], "elements": "O Si O Si O O Si Si O Si O Si O O O O Si O O O O Si Si O O O Si O O O O O Si O O O O Si O O O O Si O O Si Si Si O O O Si O O Si O O O O O O Si Si O O O O O Si Si Si Si O O O O O Hf O Hf O Hf O O O O Hf O O O Hf O O O Hf Hf O O O O O Hf O O O Hf O O O O O Hf Hf Hf Hf Hf Hf O O Hf O O O O Hf Hf O Hf O O Hf O Hf O O O O Hf Hf Hf O O O O Cs O Cs Cs Cs O", "tags": "110001111000001110101000011001101010100010010100000011001001111111111100121211121111221212211211111221221222122112122122212212122222111122121211111111", "positions_angstrom": [[1.95, 10.161, 12.975], [6.417, 2.47, 11.01], [5.775, 4.204, 5.324], [0.482, 7.724, 5.967], [7.397, 4.171, 7.334], [2.606, 3.566, 9.694], [5.708, 9.955, 11.025], [2.22, 8.724, 13.848], [6.468, 3.914, 12.065], [7.151, 4.893, 5.887], [1.87, 5.605, 8.203], [2.647, 4.184, 8.213], [4.549, 8.046, 6.225], [10.038, 4.964, 7.199], [6.998, 2.529, 9.43], [5.846, 6.194, 10.77], [6.682, 6.336, 9.384], [0.224, 9.252, 5.423], [7.689, 7.609, 9.378], [6.677, 8.81, 7.338], [4.845, 2.944, 10.524], [1.114, 0.074, 5.876], [10.056, 5.0, 5.568], [2.691, 8.866, 8.128], [0.391, 0.531, 7.244], [8.317, 5.73, 11.872], [3.455, 2.254, 10.2], [0.072, 7.45, 7.543], [1.223, 1.496, 5.094], [10.227, 5.923, 9.756], [0.094, 1.256, 11.869], [8.544, 4.627, 5.063], [3.036, 9.934, 9.387], [0.797, 4.043, 5.087], [2.661, 1.684, 11.511], [3.434, 2.932, 5.378], [6.824, 9.96, 9.824], [5.918, 7.465, 6.856], [4.088, 4.281, 7.478], [10.306, 6.548, 5.085], [1.209, 7.612, 13.418], [8.363, 1.619, 7.429], [0.286, 5.98, 8.223], [9.702, 3.633, 10.772], [2.669, 10.062, 5.929], [6.641, 5.545, 12.07], [9.507, 0.617, 8.051], [7.537, 9.067, 8.684], [5.611, 6.534, 8.148], [2.092, 7.518, 5.915], [8.942, 9.605, 8.156], [4.738, 3.371, 6.281], [7.998, 1.896, 11.608], [9.758, 1.258, 9.516], [7.131, 2.637, 7.818], [1.788, 3.089, 7.341], [7.754, 5.116, 9.493], [5.706, 2.26, 7.052], [6.842, 6.506, 5.919], [5.817, 8.727, 15.048], [4.308, 9.415, 10.3], [9.447, 2.009, 10.912], [5.418, 8.11, 13.606], [5.995, 8.985, 12.306], [6.075, 6.534, 13.29], [1.698, 10.011, 10.344], [5.716, 0.982, 11.56], [3.412, 1.015, 9.088], [1.546, 0.49, 11.665], [9.021, 5.082, 10.503], [1.808, 2.898, 5.703], [3.081, 8.616, 6.563], [0.226, 0.13, 17.251], [2.089, 8.93, 22.933], [2.108, 2.61, 19.032], [5.59, 8.928, 22.929], [3.974, 0.078, 17.173], [0.361, 6.764, 18.772], [9.112, 7.863, 19.164], [3.84, 2.53, 22.495], [5.591, 2.623, 19.056], [3.885, 1.379, 18.717], [7.419, 0.074, 17.196], [2.071, 5.342, 19.255], [3.842, 4.0, 21.104], [7.342, 3.998, 21.113], [5.596, 4.067, 17.696], [2.098, 6.487, 22.877], [2.097, 7.856, 18.917], [0.339, 4.003, 21.116], [7.339, 2.526, 22.5], [0.249, 8.133, 17.211], [5.623, 0.093, 19.173], [9.089, 6.486, 22.884], [3.857, 6.786, 18.734], [0.365, 1.464, 18.752], [7.365, 5.318, 17.304], [3.843, 5.31, 17.333], [9.088, 2.585, 19.064], [2.093, 3.678, 22.925], [7.344, 1.273, 20.913], [5.644, 9.157, 17.188], [3.848, 6.528, 20.919], [0.332, 1.276, 20.918], [0.315, 5.345, 17.299], [5.592, 5.117, 21.401], [0.337, 9.248, 21.119], [7.343, 6.526, 20.922], [3.856, 2.864, 17.176], [3.838, 9.248, 21.112], [9.088, 3.677, 22.933], [9.084, 4.049, 17.729], [2.099, 4.067, 17.69], [3.841, 7.779, 22.506], [2.12, 9.288, 17.353], [0.339, 7.781, 22.512], [9.09, 5.118, 21.409], [2.115, 0.097, 19.121], [5.591, 1.234, 22.865], [7.34, 7.778, 22.509], [3.839, 1.273, 20.913], [9.068, 0.103, 19.284], [7.342, 9.245, 21.115], [5.591, 6.484, 22.878], [9.108, 9.302, 17.736], [0.338, 2.53, 22.503], [5.613, 5.358, 19.256], [5.591, 10.362, 21.396], [0.342, 6.529, 20.927], [9.088, 8.929, 22.937], [2.088, 10.365, 21.402], [5.587, 3.676, 22.926], [7.37, 6.751, 18.764], [2.165, 9.32, 15.347], [7.345, 2.869, 17.191], [9.093, 5.336, 19.271], [2.088, 1.238, 22.87], [9.088, 10.365, 21.403], [7.301, 1.411, 18.742], [2.093, 5.118, 21.403], [3.849, 8.081, 17.147], [9.086, 1.235, 22.876], [0.327, 2.9, 17.19], [5.644, 7.869, 18.832], [4.226, 1.248, 14.414], [3.787, 8.194, 13.454], [9.245, 1.261, 14.74], [2.644, 6.328, 11.304], [9.364, 6.786, 14.717], [7.537, 8.073, 17.17]]}, "structure_after_r2SCAN": {"cell_angstrom": [10.5, 10.5, 28.0], "elements": "O Si O Si O O Si Si O Si O Si O O O O Si O O O O Si Si O O O Si O O O O O Si O O O O Si O O O O Si O O Si Si Si O O O Si O O Si O O O O O O Si Si O O O O O Si Si Si Si O O O O O Hf O Hf O Hf O O O O Hf O O O Hf O O O Hf Hf O O O O O Hf O O O Hf O O O O O Hf Hf Hf Hf Hf Hf O O Hf O O O O Hf Hf O Hf O O Hf O Hf O O O O Hf Hf Hf O O O O Cs O Cs Cs Cs O", "tags": "110001111000001110101000011001101010100010010100000011001001111111111100121211121111221212211211111221221222122112122122212212122222111122121211111111", "positions_angstrom": [[1.978, 10.034, 12.888], [6.443, 2.395, 10.997], [5.775, 4.204, 5.324], [0.482, 7.724, 5.967], [7.397, 4.171, 7.334], [2.629, 3.541, 9.68], [5.739, 9.911, 10.974], [2.342, 8.525, 13.598], [6.514, 3.796, 12.036], [7.151, 4.893, 5.887], [1.87, 5.605, 8.203], [2.647, 4.184, 8.213], [4.549, 8.046, 6.225], [10.038, 4.964, 7.199], [7.019, 2.535, 9.422], [5.886, 6.047, 10.707], [6.72, 6.305, 9.351], [0.224, 9.252, 5.423], [7.669, 7.619, 9.395], [6.677, 8.81, 7.338], [4.867, 2.863, 10.505], [1.114, 0.074, 5.876], [10.056, 5.0, 5.568], [2.691, 8.866, 8.128], [0.391, 0.531, 7.244], [8.343, 5.641, 11.819], [3.463, 2.215, 10.178], [0.072, 7.45, 7.543], [1.223, 1.496, 5.094], [10.269, 5.911, 9.761], [0.123, 1.204, 11.85], [8.544, 4.627, 5.063], [3.042, 9.93, 9.37], [0.797, 4.043, 5.087], [2.675, 1.63, 11.48], [3.434, 2.932, 5.378], [6.821, 10.011, 9.756], [5.918, 7.465, 6.856], [4.088, 4.281, 7.478], [10.306, 6.548, 5.085], [1.338, 7.438, 13.087], [8.363, 1.619, 7.429], [0.286, 5.98, 8.223], [9.74, 3.59, 10.739], [2.669, 10.062, 5.929], [6.685, 5.413, 12.008], [9.507, 0.617, 8.051], [7.537, 9.067, 8.684], [5.611, 6.534, 8.148], [2.092, 7.518, 5.915], [8.942, 9.605, 8.156], [4.738, 3.371, 6.281], [8.031, 1.815, 11.563], [9.8, 1.245, 9.499], [7.131, 2.637, 7.818], [1.788, 3.089, 7.341], [7.839, 5.124, 9.414], [5.706, 2.26, 7.052], [6.842, 6.506, 5.919], [6.022, 8.541, 14.821], [4.319, 9.41, 10.27], [9.486, 1.968, 10.903], [5.535, 7.958, 13.419], [6.141, 8.85, 12.135], [6.107, 6.375, 13.196], [1.691, 9.996, 10.287], [5.756, 0.914, 11.568], [3.413, 1.002, 9.043], [1.565, 0.433, 11.634], [9.067, 5.038, 10.461], [1.808, 2.898, 5.703], [3.081, 8.616, 6.563], [0.552, -0.545, 16.939], [2.475, 8.212, 22.568], [2.481, 1.932, 18.683], [5.975, 8.21, 22.564], [4.309, -0.547, 16.894], [0.735, 6.065, 18.422], [9.478, 7.166, 18.812], [4.226, 1.812, 22.13], [5.981, 1.941, 18.691], [4.245, 0.753, 18.401], [7.801, -0.586, 16.884], [2.453, 4.647, 18.888], [4.228, 3.282, 20.739], [7.727, 3.281, 20.748], [5.982, 3.397, 17.335], [2.484, 5.769, 22.513], [2.462, 7.158, 18.608], [0.724, 3.285, 20.752], [7.724, 1.808, 22.135], [0.63, 7.452, 16.883], [6.009, -0.607, 18.809], [9.474, 5.768, 22.52], [4.228, 6.102, 18.378], [0.727, 0.786, 18.404], [7.75, 4.643, 16.923], [4.228, 4.654, 16.955], [9.458, 1.911, 18.699], [2.478, 2.961, 22.56], [7.729, 0.556, 20.549], [5.982, 8.587, 16.994], [4.233, 5.81, 20.554], [0.717, 0.559, 20.554], [0.705, 4.672, 16.916], [5.978, 4.399, 21.036], [0.722, 8.53, 20.754], [7.728, 5.808, 20.558], [4.231, 2.216, 16.848], [4.224, 8.53, 20.748], [9.473, 2.959, 22.568], [9.472, 3.36, 17.354], [2.474, 3.389, 17.339], [4.226, 7.061, 22.141], [2.472, 8.635, 17.1], [0.725, 7.064, 22.148], [9.475, 4.4, 21.044], [2.468, -0.581, 18.796], [5.976, 0.516, 22.5], [7.725, 7.06, 22.144], [4.224, 0.555, 20.548], [9.436, -0.58, 18.942], [7.727, 8.528, 20.75], [5.976, 5.766, 22.514], [9.477, 8.614, 17.415], [0.723, 1.812, 22.138], [6.003, 4.663, 18.886], [5.976, 9.644, 21.031], [0.727, 5.811, 20.562], [9.473, 8.211, 22.572], [2.473, 9.647, 21.037], [5.972, 2.958, 22.561], [7.737, 6.063, 18.398], [2.411, 8.931, 15.128], [7.724, 2.184, 16.814], [9.48, 4.64, 18.893], [2.473, 0.52, 22.505], [9.473, 9.648, 21.038], [7.693, 0.75, 18.4], [2.478, 4.401, 21.038], [4.204, 7.455, 16.837], [9.471, 0.517, 22.511], [0.716, 2.221, 16.846], [6.009, 7.175, 18.522], [4.363, 0.816, 14.313], [3.924, 8.09, 13.166], [8.956, 0.43, 14.385], [2.859, 6.206, 11.134], [9.796, 6.131, 14.495], [7.876, 7.415, 16.823]]}, "run_times": ["melt and quench of 2 cells with the learned potential PET-MAD, 64 runs (150 atoms): 2,106 to 4,467 s each on 4 vCPUs (AMD EPYC, Intel Xeon).", "r²SCAN relaxation, 127 runs (150 atoms): 109 to 1,030 s each on 16 vCPUs (AMD EPYC, Intel Xeon).", "HSE06 single point, 4 runs (150 atoms): 405 to 669 s each on 16 vCPUs (AMD EPYC, Intel Xeon)."]}